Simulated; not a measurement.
{"formula": "PtSi3As2", "space_group": "P1", "property": "Seebeck coefficient against doping and temperature", "of": {"carriers": "electrons"}, "method": {"name": "Boltzmann equation at a constant relaxation time, on HSE06's bands with spin–orbit coupling, as our own script fitted them to its levels and r²SCAN's", "program": "The DFT code and BoltzTraP2 26.3.1", "known_error": "In our tests on 16 doped crystals with gaps under 1 eV in r²SCAN, it missed 66 measured coefficients by 20 μV/K in the median, and nine in ten by under 70. Our checks add no k-points between the lines that a note describes, so a value can occasionally be off by several times what they show, above all where many bands cross near an edge, as in a supercell."}, "notes": ["Each mass is that of one parabolic band with as many electrons and the same conductivity or Seebeck coefficient. Those are of the electrons alone, and count the undoped crystal's own among them.", "The values without an axis are for grains of all orientations side by side. In so low a symmetry the axes are the conductivity's principal ones, which are found anew at each doping and temperature.", "While one sign of carrier conducts, the coefficient depends on how the relaxation time changes with energy, and not on its length. The second set of values has scattering in proportion to the density of states, which in doped crystals missed measurements by more, nearly always falling short, and sometimes had the wrong sign.", "Doping only moves the Fermi level in the static crystal's bands, which is crude at 10²¹ per cm³. Phonon drag and polarons are left out, and whether the crystal can be so doped or so heated isn't calculated."], "caution": "Some of these results are doubtful; see the notes after them.", "structure": {"cell": {"a": 4.981, "b": 5.672, "c": 8.334, "alpha": 91.86, "beta": 93.25, "gamma": 108.06}, "sites": [["Pt", "1a", 0, 0, 0], ["Pt", "1a", 0.1417, 0.277, 0.428], ["Si", "1a", 0.1945, 0.7468, 0.8361], ["Si", "1a", 0.3239, 0.0518, 0.2341], ["Si", "1a", 0.4845, 0.312, 0.6563], ["Si", "1a", 0.7251, 0.6182, 0.102], ["Si", "1a", 0.8125, 0.2491, 0.1872], ["Si", "1a", 0.8188, 0.9044, 0.5021], ["As", "1a", 0.3373, 0.4081, 0.9124], ["As", "1a", 0.4394, 0.6853, 0.3144], ["As", "1a", 0.6402, 0.9866, 0.7515], ["As", "1a", 0.9402, 0.5613, 0.5942]], "relaxed_in": "r²SCAN", "starting_structure": "a calculated one from the Alexandria database"}, "values": {"net_doping_per_cm3": [1e+18, 1e+19, 1e+20, 1e+21], "seebeck_coefficient_microvolt_per_K": {"300 K": [-367, -186, -102, -28], "600 K": [-514, -325, -178, -58], "900 K": [-423, -406, -231, -83]}, "seebeck_coefficient_with_scattering_by_density_of_states_microvolt_per_K": {"300 K": [-308, -126, -7, -12], "600 K": [-402, -209, -60, -19], "900 K": [-406, -279, -112, -29]}, "seebeck_coefficient_by_axis_microvolt_per_K": {"best conducting": {"300 K": [-368, -185, -84, -32], "600 K": [-496, -305, -156, -62], "900 K": [-488, -384, -212, -88]}, "second": {"300 K": [-353, -170, -154, -25], "600 K": [-533, -359, -233, -52], "900 K": [-533, -466, -273, -76]}, "third": {"300 K": [-422, -260, -80, -24], "600 K": [-564, -352, -126, -55], "900 K": [-53, -343, -179, -89]}}, "conductivity_over_relaxation_time_1e18_per_ohm_m_s": {"300 K": [0.12, 1.2, 11, 78], "600 K": [0.11, 1.1, 10, 74], "900 K": [0.14, 0.96, 9.1, 69]}, "conductivity_over_relaxation_time_by_axis_1e18_per_ohm_m_s": {"best conducting": {"300 K": [0.23, 2.3, 19, 120], "600 K": [0.2, 2.0, 17, 120], "900 K": [0.22, 1.6, 14, 110]}, "second": {"300 K": [0.097, 0.91, 8.6, 98], "600 K": [0.08, 0.8, 9.8, 93], "900 K": [0.13, 0.93, 10, 87]}, "third": {"300 K": [0.022, 0.24, 4.0, 13], "600 K": [0.043, 0.43, 3.5, 13], "900 K": [0.078, 0.36, 2.8, 14]}}, "undoped_seebeck_coefficient_microvolt_per_K": {"600 K": -188, "900 K": -165}, "undoped_seebeck_coefficient_with_scattering_by_density_of_states_microvolt_per_K": {"600 K": -503, "900 K": -346}, "undoped_seebeck_coefficient_by_axis_microvolt_per_K": {"best conducting": {"600 K": -399, "900 K": -296}, "second": {"600 K": 180, "900 K": 114}, "third": {"600 K": -321, "900 K": -268}}, "undoped_conductivity_over_relaxation_time_1e18_per_ohm_m_s": {"600 K": 0.0037, "900 K": 0.097}, "undoped_conductivity_over_relaxation_time_by_axis_1e18_per_ohm_m_s": {"best conducting": {"600 K": 0.0054, "900 K": 0.13}, "second": {"600 K": 0.0038, "900 K": 0.088}, "third": {"600 K": 0.002, "900 K": 0.071}}, "undoped_carriers_of_each_sign_per_cm3": {"600 K": 2.2e+16, "900 K": 6.5e+17}, "fermi_level_above_the_conduction_band_bottom_eV": {"300 K": [-0.04, 0.03, 0.16, 0.4], "600 K": [-0.15, -0.03, 0.13, 0.39], "900 K": [-0.28, -0.12, 0.08, 0.38]}, "conductivity_mass_in_electron_masses": {"300 K": [0.24, 0.24, 0.27, 0.36], "600 K": [0.26, 0.26, 0.28, 0.38], "900 K": [0.29, 0.29, 0.31, 0.41]}, "seebeck_mass_in_electron_masses": {"300 K": [0.37, 0.4, 0.79, 0.95], "600 K": [0.59, 0.62, 0.85, 0.98], "900 K": [0.79, 0.8, 0.9, 0.97]}, "highest_power_factor_over_relaxation_time_1e10_W_per_m_K2_s": {"300 K": 14, "600 K": 39, "900 K": 63}, "doping_at_that_power_factor_per_cm3": {"300 K": 2e+20, "600 K": 3e+20, "900 K": 4e+20}, "seebeck_coefficient_at_that_power_factor_microvolt_per_K": {"300 K": -77, "600 K": -121, "900 K": -147}, "with_a_coefficient_of_at_least_100_microvolt_per_K": {"highest_power_factor_over_relaxation_time_1e10_W_per_m_K2_s": {"300 K": 11}, "doping_at_that_power_factor_per_cm3": {"300 K": 1e+20}, "seebeck_coefficient_at_that_power_factor_microvolt_per_K": {"300 K": -100}}, "gap_of_these_bands_eV": 0.76}, "ground_state": {"method": "r²SCAN", "program": "dft", "energy_above_hull_meV_per_atom": 0, "magnetic_order": "none"}, "notes_on_the_results": {"notes": ["The bands are r²SCAN's, corrected by a fit to HSE06's own levels at 40 k-points. Near the edges the fit misses a point that is left out of it by about 5 meV, on average.", "The bands have a gap of 0.76 eV. HSE06 was made self-consistent on a thin k-mesh, which can widen a narrow gap by about 0.05 eV.", "Within 0.3 eV of their bottom, the conduction bands have minima at Γ (one valley), at a point near k = (0.37, 0.01, −0.33) (2 valleys, in one spin–orbit branch, 0.14 eV higher) and at the zone-boundary point k = (0.5, 0, 0) (one valley, in one spin–orbit branch, 0.17 eV higher). Here k is in the reciprocal axes of the conventional cell. Valleys with a barrier of under 15 meV between them count as one. Where the coupling parts the spins, a valley that is named for a point may lie beside it. Where two bands cross, the interpolation can make the crossing look like a valley.", "The sums count the calculated bands' states within 1.2 eV of the band edges, with BoltzTraP2's limit on the Fermi function's argument (fd._FD_XMAX) set to 60. For the second set, our script finds the mean squared velocity at each energy in bins of 0.005 meV, on up to eight randomly shifted k-meshes.", "BoltzTraP2 interpolated the bands from 2,468 k-points that symmetry leaves distinct, and misses further points near the edges by about 1 meV. The crystal's lattice planes lie up to 8.3 Å apart, so each k-point near a band edge was put on a line of 16 across the zone, at right angles to those planes. As a check, the sums were repeated with lines of half as many, and with a Fourier series that is smoother from one line to the next, each time with other random shifts. That changes the given tables of Seebeck coefficients and conductivities by 5% or less, with a coefficient's size taken as at least 86 μV/K and at most 500.", "The undoped crystal's own electrons and holes change the coefficient by 10 μV/K or more up to 10¹⁸ per cm³ at 900 K, and the second set's often at heavier doping and lower temperature too. Those values hang on the gap, and on giving electrons and holes the same relaxation time.", "The undoped values hang on the gap, and the coefficient above all on the assumption that electrons and holes have the same relaxation time. At 600 K they hold only for a perfect crystal, since a real one's defects can outnumber so few carriers. At 300 K so few carriers cross the gap that they aren't given.", "The highest power factor is sought among the dopings of 10¹⁷ to 10²¹ per cm³ that give the coefficient the carriers' own sign, and leave the Fermi level within 0.5 eV of the gap. At 300 K its coefficient is under 100 μV/K in size, so the carriers' own conduction of heat would leave a poor thermoelectric.", "The remaining notes are on the crystal's structure and ground state.", "At its size, the gap in r²SCAN is typically 20 to 40% too narrow, by our tests, and can be under half the real one."]}, "run_times": {"this_property": ["r²SCAN+SOC single point with band energies, 10 runs (12 atoms, 90 k-points): from 24 s (bands at 10 k-points) to 67 s (bands at 89 k-points) on 16 vCPUs (AMD EPYC), summing to 7.8 min.", "Gaussian-process model of a hybrid's correction to the bands, 3 runs: 2 to 3 s each on 4 vCPUs (AMD EPYC), summing to 7 s.", "HSE06+SOC single point with band energies, 2 runs (12 atoms, 18 k-points, light settings): 2.4 min (bands at 12 k-points) and 2.5 min (bands at 18 k-points) on 16 vCPUs (AMD EPYC).", "r²SCAN+SOC single point with band energies, 15 runs (12 atoms, 90 k-points): from 62 s (bands at 123 k-points) to 3.6 min (bands at 122 k-points) on 16 vCPUs (Intel Xeon), summing to 30 min.", "BoltzTraP2, band interpolation and Boltzmann transport, 3 runs (12 atoms, 14 bands): from 51 s (1,920 irreducible k-points) to 71 s (2,468 irreducible k-points) on 4 vCPUs (AMD EPYC), summing to 3.0 min.", "BoltzTraP2, band interpolation and search for valleys (12 atoms, 14 bands, 634 irreducible k-points): 11 s on 4 vCPUs (AMD EPYC).", "Together these used 12 vCPU-hours."]}}